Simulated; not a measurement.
{"formula": "Cu12Mo3O16(SO4)5", "space_group": "Pm", "property": "electric field gradients and quadrupole couplings", "method": {"name": "r²SCAN+U (U = 3 eV on Cu and 2.7 eV on Mo)", "program": "dft", "known_error": "In our tests on 74 crystals, none a known magnet or with a U, 83 quadrupole couplings lay typically 10% from the measured ones, but small ones can be far off, and in four salts with nearly degenerate d orbitals Fe's Mössbauer splittings were mostly 1.6 to 3 times too large."}, "notes": ["The gradients are for atoms at rest. Vzz is the tensor's principal value of largest size. A coupling is the size of eQVzz/h, for the isotope's tabulated quadrupole moment Q (Stone, IAEA, INDC(NDS)-0833, 2021). A site's number counts its element's sites in the structure's order.", "The gradients are those of the magnetic state, whose order, uneven filling of the orbitals or slight distortion can give a site a gradient or an asymmetry that the structure's symmetry forbids. Where it makes a site's atoms differ, the largest is given. An NQR line leaves out the hyperfine field of that order, which would split it.", "The remaining notes are on the crystal's structure and ground state.", "In our tests on ten oxides and oxychlorides of divalent Cu, the gap in r²SCAN with a U missed measured ones by 0.4 eV on average, and was from 1.0 too narrow to 0.4 too wide.", "r²SCAN+U can choose the wrong magnetic order, or give one to a crystal that really has none."], "caution": "Some of these results are doubtful; see the notes after them.", "values": {"sites": {"Cu1": {"Vzz_1e21_V_per_m2": -13.9, "asymmetry": 0.5, "Vzz_axis": "at 87° to its shortest bond (to O)", "isotope": "63Cu", "quadrupole_coupling_size_MHz": 73.8, "highest_NQR_line_MHz": 38.4}, "Cu2": {"Vzz_1e21_V_per_m2": 18.8, "asymmetry": 0.81, "Vzz_axis": "towards a neighbouring O", "isotope": "63Cu", "quadrupole_coupling_size_MHz": 99.8, "highest_NQR_line_MHz": 55.1}, "Cu3": {"Vzz_1e21_V_per_m2": -12.5, "asymmetry": 0.19, "Vzz_axis": "at 90° to its shortest bond (to O)", "isotope": "63Cu", "quadrupole_coupling_size_MHz": 66.3, "highest_NQR_line_MHz": 33.3}, "Cu4": {"Vzz_1e21_V_per_m2": 19.0, "asymmetry": 0.6, "Vzz_axis": "towards a neighbouring O", "isotope": "63Cu", "quadrupole_coupling_size_MHz": 101, "highest_NQR_line_MHz": 53.5}, "Cu5": {"Vzz_1e21_V_per_m2": -13.5, "asymmetry": 0.22, "Vzz_axis": "at 84° to its shortest bond (to O)", "isotope": "63Cu", "quadrupole_coupling_size_MHz": 72.0, "highest_NQR_line_MHz": 36.3}, "Cu6": {"Vzz_1e21_V_per_m2": -22.2, "asymmetry": 0.27, "Vzz_axis": "along b", "isotope": "63Cu", "quadrupole_coupling_size_MHz": 118, "highest_NQR_line_MHz": 59.8}, "Cu7": {"Vzz_1e21_V_per_m2": -12.0, "asymmetry": 0.19, "Vzz_axis": "at 89° to its shortest bond (to O)", "isotope": "63Cu", "quadrupole_coupling_size_MHz": 63.7, "highest_NQR_line_MHz": 32.1}, "Cu8": {"Vzz_1e21_V_per_m2": 19.8, "asymmetry": 0.47, "Vzz_axis": "towards a neighbouring O", "isotope": "63Cu", "quadrupole_coupling_size_MHz": 105, "highest_NQR_line_MHz": 54.5}, "Cu9": {"Vzz_1e21_V_per_m2": -14.0, "asymmetry": 0.97, "isotope": "63Cu", "quadrupole_coupling_size_MHz": 74.4, "highest_NQR_line_MHz": 42.6}, "Cu10": {"Vzz_1e21_V_per_m2": -15.1, "asymmetry": 0.66, "Vzz_axis": "at 87° to its shortest bond (to O)", "isotope": "63Cu", "quadrupole_coupling_size_MHz": 80.4, "highest_NQR_line_MHz": 43.1}, "Mo1": {"Vzz_1e21_V_per_m2": 4.21, "asymmetry": 0.58, "isotope": "95Mo", "quadrupole_coupling_size_MHz": 2.24, "highest_NQR_line_MHz": 0.634}, "Mo2": {"Vzz_1e21_V_per_m2": -3.6, "asymmetry": 0.96, "isotope": "95Mo", "quadrupole_coupling_size_MHz": 1.92, "highest_NQR_line_MHz": 0.51}, "Mo3": {"Vzz_1e21_V_per_m2": 4.92, "asymmetry": 0.3, "isotope": "95Mo", "quadrupole_coupling_size_MHz": 2.62, "highest_NQR_line_MHz": 0.772}, "S1": {"Vzz_1e21_V_per_m2": 0.31, "asymmetry": 0.98, "isotope": "33S", "quadrupole_coupling_size_MHz": 0.515, "highest_NQR_line_MHz": 0.296}, "S2": {"Vzz_1e21_V_per_m2": -0.88, "asymmetry": 0.94, "isotope": "33S", "quadrupole_coupling_size_MHz": 1.48, "highest_NQR_line_MHz": 0.844}, "S3": {"Vzz_1e21_V_per_m2": -1.57, "asymmetry": 0.76, "isotope": "33S", "quadrupole_coupling_size_MHz": 2.64, "highest_NQR_line_MHz": 1.44}, "S4": {"Vzz_1e21_V_per_m2": 0.182, "asymmetry": 0.78, "isotope": "33S", "quadrupole_coupling_size_MHz": 0.305, "highest_NQR_line_MHz": 0.168}, "S5": {"Vzz_1e21_V_per_m2": -0.68, "asymmetry": 0.57, "isotope": "33S", "quadrupole_coupling_size_MHz": 1.14, "highest_NQR_line_MHz": 0.599}, "O1": {"Vzz_1e21_V_per_m2": 3.8, "asymmetry": 0.04, "isotope": "17O", "quadrupole_coupling_size_MHz": 2.35, "highest_NQR_line_MHz": 0.705}, "O2": {"Vzz_1e21_V_per_m2": 14.9, "asymmetry": 0.4, "isotope": "17O", "quadrupole_coupling_size_MHz": 9.24, "highest_NQR_line_MHz": 2.69}, "O3": {"Vzz_1e21_V_per_m2": 14.2, "asymmetry": 0.28, "isotope": "17O", "quadrupole_coupling_size_MHz": 8.78, "highest_NQR_line_MHz": 2.59}, "O4": {"Vzz_1e21_V_per_m2": 5.7, "asymmetry": 0.22, "isotope": "17O", "quadrupole_coupling_size_MHz": 3.53, "highest_NQR_line_MHz": 1.05}, "O5": {"Vzz_1e21_V_per_m2": -1.22, "asymmetry": 0.31, "isotope": "17O", "quadrupole_coupling_size_MHz": 0.753, "highest_NQR_line_MHz": 0.222}, "O6": {"Vzz_1e21_V_per_m2": 3.61, "asymmetry": 0.02, "isotope": "17O", "quadrupole_coupling_size_MHz": 2.24, "highest_NQR_line_MHz": 0.671}, "O7": {"Vzz_1e21_V_per_m2": 14.5, "asymmetry": 0.34, "isotope": "17O", "quadrupole_coupling_size_MHz": 8.95, "highest_NQR_line_MHz": 2.63}, "O8": {"Vzz_1e21_V_per_m2": 13.7, "asymmetry": 0.28, "isotope": "17O", "quadrupole_coupling_size_MHz": 8.47, "highest_NQR_line_MHz": 2.5}, "O9": {"Vzz_1e21_V_per_m2": 5.53, "asymmetry": 0.26, "isotope": "17O", "quadrupole_coupling_size_MHz": 3.43, "highest_NQR_line_MHz": 1.01}, "O10": {"Vzz_1e21_V_per_m2": -1.43, "asymmetry": 0.75, "isotope": "17O", "quadrupole_coupling_size_MHz": 0.887, "highest_NQR_line_MHz": 0.245}, "O11": {"Vzz_1e21_V_per_m2": 14.9, "asymmetry": 0.29, "isotope": "17O", "quadrupole_coupling_size_MHz": 9.19, "highest_NQR_line_MHz": 2.71}, "O12": {"Vzz_1e21_V_per_m2": 14.6, "asymmetry": 0.09, "isotope": "17O", "quadrupole_coupling_size_MHz": 9.05, "highest_NQR_line_MHz": 2.71}, "O13": {"Vzz_1e21_V_per_m2": -1.79, "asymmetry": 0.18, "isotope": "17O", "quadrupole_coupling_size_MHz": 1.11, "highest_NQR_line_MHz": 0.331}, "O14": {"Vzz_1e21_V_per_m2": 16.1, "asymmetry": 0.02, "isotope": "17O", "quadrupole_coupling_size_MHz": 9.95, "highest_NQR_line_MHz": 2.98}, "O15": {"Vzz_1e21_V_per_m2": 14.0, "asymmetry": 0.32, "isotope": "17O", "quadrupole_coupling_size_MHz": 8.69, "highest_NQR_line_MHz": 2.56}, "O16": {"Vzz_1e21_V_per_m2": 14.7, "asymmetry": 0.3, "isotope": "17O", "quadrupole_coupling_size_MHz": 9.1, "highest_NQR_line_MHz": 2.68}, "O17": {"Vzz_1e21_V_per_m2": 4.48, "asymmetry": 0.14, "isotope": "17O", "quadrupole_coupling_size_MHz": 2.77, "highest_NQR_line_MHz": 0.829}, "O18": {"Vzz_1e21_V_per_m2": -0.73, "asymmetry": 0.85, "isotope": "17O", "quadrupole_coupling_size_MHz": 0.449, "highest_NQR_line_MHz": 0.122}, "O19": {"Vzz_1e21_V_per_m2": 5.67, "asymmetry": 0.26, "isotope": "17O", "quadrupole_coupling_size_MHz": 3.51, "highest_NQR_line_MHz": 1.04}, "O20": {"Vzz_1e21_V_per_m2": 13.7, "asymmetry": 0.24, "isotope": "17O", "quadrupole_coupling_size_MHz": 8.49, "highest_NQR_line_MHz": 2.52}, "O21": {"Vzz_1e21_V_per_m2": 13.9, "asymmetry": 0.36, "isotope": "17O", "quadrupole_coupling_size_MHz": 8.58, "highest_NQR_line_MHz": 2.51}, "O22": {"Vzz_1e21_V_per_m2": 14.2, "asymmetry": 0.41, "isotope": "17O", "quadrupole_coupling_size_MHz": 8.78, "highest_NQR_line_MHz": 2.55}, "O23": {"Vzz_1e21_V_per_m2": 4.68, "asymmetry": 0.66, "isotope": "17O", "quadrupole_coupling_size_MHz": 2.9, "highest_NQR_line_MHz": 0.811}, "O24": {"Vzz_1e21_V_per_m2": 4.65, "asymmetry": 0.78, "isotope": "17O", "quadrupole_coupling_size_MHz": 2.88, "highest_NQR_line_MHz": 0.789}, "O25": {"Vzz_1e21_V_per_m2": 13.8, "asymmetry": 0.39, "isotope": "17O", "quadrupole_coupling_size_MHz": 8.53, "highest_NQR_line_MHz": 2.49}, "O26": {"Vzz_1e21_V_per_m2": 14.0, "asymmetry": 0.37, "isotope": "17O", "quadrupole_coupling_size_MHz": 8.69, "highest_NQR_line_MHz": 2.54}, "O27": {"Vzz_1e21_V_per_m2": 4.77, "asymmetry": 0.51, "isotope": "17O", "quadrupole_coupling_size_MHz": 2.95, "highest_NQR_line_MHz": 0.847}, "O28": {"Vzz_1e21_V_per_m2": 15.2, "asymmetry": 0.28, "isotope": "17O", "quadrupole_coupling_size_MHz": 9.41, "highest_NQR_line_MHz": 2.78}}}, "structure": {"cell": {"a": 7.398, "b": 6.786, "c": 13.426, "beta": 90.19}, "sites": [["Cu", "1a", 0, 0, 0], ["Cu", "1a", 0.1404, 0, 0.2146], ["Cu", "1a", 0.4694, 0, 0.8302], ["Cu", "1a", 0.6437, 0, 0.6175], ["Cu", "1b", 0.1574, 0.5, 0.5068], ["Cu", "1b", 0.4689, 0.5, 0.1158], ["Cu", "1b", 0.6633, 0.5, 0.3289], ["Cu", "1b", 0.9917, 0.5, 0.7277], ["Cu", "2c", 0.3173, 0.2507, 0.6676], ["Cu", "2c", 0.8146, 0.2546, 0.1577], ["Mo", "1a", 0.0608, 0, 0.4748], ["Mo", "1a", 0.5598, 0, 0.3577], ["Mo", "1b", 0.5657, 0.5, 0.8618], ["S", "1a", 0.4854, 0, 0.0703], ["S", "1a", 0.9883, 0, 0.7642], ["S", "1b", 0.0759, 0.5, 0.9755], ["S", "1b", 0.1417, 0.5, 0.2605], ["S", "1b", 0.6519, 0.5, 0.5726], ["O", "1a", 0.0106, 0, 0.3485], ["O", "1a", 0.0682, 0, 0.8655], ["O", "1a", 0.2855, 0, 0.0751], ["O", "1a", 0.3523, 0, 0.2931], ["O", "1a", 0.4215, 0, 0.6898], ["O", "1a", 0.5104, 0, 0.4839], ["O", "1a", 0.5527, 0, 0.9672], ["O", "1a", 0.7896, 0, 0.7636], ["O", "1a", 0.8551, 0, 0.5395], ["O", "1a", 0.923, 0, 0.1329], ["O", "1b", 0.0875, 0.5, 0.3657], ["O", "1b", 0.12, 0.5, 0.8691], ["O", "1b", 0.2095, 0.5, 0.6488], ["O", "1b", 0.246, 0.5, 0.0331], ["O", "1b", 0.3413, 0.5, 0.2498], ["O", "1b", 0.5881, 0.5, 0.4685], ["O", "1b", 0.603, 0.5, 0.9899], ["O", "1b", 0.7041, 0.5, 0.1875], ["O", "1b", 0.7747, 0.5, 0.8008], ["O", "1b", 0.8505, 0.5, 0.5806], ["O", "2c", 0.0555, 0.1774, 0.7114], ["O", "2c", 0.0672, 0.3225, 0.211], ["O", "2c", 0.1847, 0.217, 0.5077], ["O", "2c", 0.4446, 0.2833, 0.8266], ["O", "2c", 0.5553, 0.1765, 0.1225], ["O", "2c", 0.5786, 0.3233, 0.6241], ["O", "2c", 0.6845, 0.2165, 0.3268], ["O", "2c", 0.9669, 0.321, 0.0023]], "relaxed_in": "r²SCAN+U (U = 3 eV on Cu and 2.7 eV on Mo)", "starting_structure": "a calculated one from the Materials Project"}, "ground_state": {"method": "r²SCAN+U", "program": "dft", "energy_above_hull_meV_per_atom": 10, "magnetic_order": "ferrimagnetic", "kind_of_order_is_decided_in_this_method": false}, "notes_on_the_results": {"notes": ["By Löwdin's projections, Cu4's d orbitals hold 9.21 electrons, and dxy + dx²−y² − (dxz + dyz)/2 − dz² is +0.69, with z along the axis of Vzz; Cu6's d orbitals hold 9.22 electrons, and dxy + dx²−y² − (dxz + dyz)/2 − dz² is −0.71, with z along the axis of Vzz; Cu8's d orbitals hold 9.21 electrons, and dxy + dx²−y² − (dxz + dyz)/2 − dz² is +0.72, with z along the axis of Vzz. These counts move charge from anions to cations, so they compare only between sites with like neighbours, and to about 0.03 electron. A positive imbalance makes Vzz more positive, but uneven p orbitals, which aren't counted, often outweigh it.", "Where the asymmetry is near 1, Vzz's sign and axis say little.", "The remaining notes are on the crystal's structure and ground state.", "The magnetic order is undecided, since the lowest states are too close to rank with confidence. Its opposed Cu moments are equal, as in an antiferromagnet, and it counts as ferrimagnetic only because no symmetry relates their sites.", "The electrons with a U may settle in several states, and this is the lowest that a search found in this cell."]}, "run_times": {"this_property": ["r²SCAN+U single point with electric field gradients (56 atoms, 60 k-points, spin-polarised): 5.8 min on 16 vCPUs (AMD EPYC).", "r²SCAN+U single point (56 atoms, 60 k-points, spin-polarised): 19 min on 16 vCPUs (Intel Xeon).", "Together these used 6.5 vCPU-hours."]}}